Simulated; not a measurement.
{"film": "amorphous In–Ga oxide (In:Ga = 1:1)", "defect": "an oxygen vacancy", "method": "Plane-wave PAW DFT in VASP 6.6.1, with the potentials In_d, Ga_d_GW, Zn, O and H, at 450 eV, in a periodic amorphous cell of about 72 metal atoms, made self-consistent at the one k-point (¼, ¼, ¼). Each run begins with a rough one in PBEsol, which in a charged cell gives a BRMIX warning, as it starts from neutral atoms. Every run is a single point at a structure that r²SCAN relaxed in our DFT code, in a cell that a learned potential had quenched. A defect's structure is a minimum from a search about one site. It needn't be the lowest there, nor its charge the stable one. The cell has one defect for about 100 O, and a uniform background cancels any charge. Its O are matched to the perfect film's by the least movement, which also names any vacant site, and a distance from the defect is from the nearest of that site and its H. r²SCAN and LAK are meta-GGAs, and HSE06 is a screened hybrid. A shift is a core electron's binding energy, as XPS sees it, less its element's mean in the perfect cell. An initial-state shift has no hole, and is that of the depth of r²SCAN's 1s level, for the metals too. A shift with the hole comes from the cost in total energy of taking an electron from one atom's O 1s, In 3d, Ga 2p or Zn 2p shell and out of the cell, while the valence electrons relax, without spin, and the atoms and the other core electrons are held. That cost less the 1s level's depth is set against its mean over eight O, or two atoms of that metal, drawn at random from the perfect cell, and the difference is added to the initial-state shift. A defect's cell is aligned with the perfect one on the levels of the half of the atoms that lie furthest from the defect. The atoms described are any hydroxyl's O, the nearest metal to any H on metal and, where electrons are trapped, the nearby metal or pair of metals whose spheres gain most s electrons in r²SCAN. Beside an H, those must also match the metals that hold the electrons in our DFT code. If that leaves no O or no metal, the most changed one is added, which is that within 4 Å whose 1s level the defect moves most, up or down. In, Ga and Zn count as bonded to O within 2.65, 2.35 and 2.5 Å, and to H within 2.45, 2.2 and 2.25, and H to O within 1.3.", "film's_making": "The film is modelled by 8 cubic, periodic and stoichiometric cells of 180 atoms, with no surface and no hydrogen of their own. A learned potential cooled each from a melt, at 10 K/ps from 1,900 to 700 K, at no pressure. r²SCAN relaxed the cells to zero pressure, though a cube keeps a shear stress of about 1 GPa, and aged them: it put a vacancy (neutral, and +2) or a proton at each O, or a hydride beside each metal atom, relaxed, undid that and relaxed again, and kept any form that was over 0.04 eV lower with no O–O or metal–metal bond. A wider search can still find lower ones. A sputtered or ALD film isn't made so, and its structure may differ.", "known_errors": "An initial-state shift can have the wrong sign beside a defect: in our first 450 or so defects, r²SCAN's hole added 0.4 to 1.0 eV at a hydroxyl, and took 0.3 to 1.0 eV from a metal with trapped electrons, 0.2 ± 0.1 from a hydride's metal and 0.1 ± 0.2 from an O beside a vacancy. Beside a charged defect that was alone, with no free carriers, the shifts would be roughly 0.2 eV higher for each positive charge and lower for each negative one, which can be 100% of them, and that isn't added. The few drawn atoms leave the zero of the shifts with a hole unsure by about 0.04 eV, or 8% of a shift of 0.5 eV. In five defects' cells, a cutoff of 600 eV or four k-points moved r²SCAN's shifts by at most 0.01 eV, or 2% of their mean size. Between gases, such shifts were within about 5% of those of PySCF with all electrons, though each metal had only two or three gases. No larger cell was tried, and no second code has repeated a film.", "lab_check": "Against hydroxyls' measured O 1s shifts in eight crystalline hydroxides and oxyhydroxides, r²SCAN's were 14% (0.16 eV) off on average, mostly too small, which passes our bar of 25%. LAK's and HSE06's were 12% off. In amorphous InGaZnO₄, ZnGa₂O₄ and ZnAl₂O₄, seven separations of O 1s from a metal's line, less the same in that metal's own oxide, were 92% (0.23 eV) off in r²SCAN, which misses that bar, though the sources themselves scatter by 0.1 to 0.3 eV. The shifts of metal–metal bonds in GaSe and InSe had the right sign and were 33% too small, but are too few for a test. No shift at a vacancy or a hydride was checked.", "series": "XPS shifts: oxygen vacancies in amorphous In–Ga oxide (In:Ga = 1:1)", "cell": {"name": "cell 8, site 88", "atoms_with_no_defect": "In36 Ga36 O108", "side_Å": 13.16, "film's_density_g/cm³": 6.02}, "charge": "0", "metals_about_the_vacant_site_in_the_perfect_film": "In3Ga", "atoms_within_4_Å_of_the_defect_or_described_below,_by_their_numbers_in_this_cell,_xyz_in_Å": "the vacant site: 0.00 0.00 0.00; Ga 69: -0.56 0.59 1.29; In 22: 1.87 0.11 -0.55; O 136: -2.16 -0.38 0.84; In 31: -1.64 -1.54 -0.89; In 0: -0.53 1.70 -1.70; O 147: -1.23 2.32 0.36; O 156: -1.73 0.08 -2.17; O 94: 1.37 2.15 -1.10; O 130: -0.47 -0.94 2.65; O 178: 2.58 -1.32 0.92; O 128: 1.39 -0.16 -2.73; O 80: -0.04 -2.58 -1.73; O 135: 0.01 1.91 2.54; Ga 57: -1.94 -2.02 2.05; In 20: 1.61 -1.62 2.75; O 103: -1.61 -3.14 0.60; Ga 48: 0.78 -1.80 -3.20", "about_this_form": ["In r²SCAN this form's highest filled level lies 0.3 to 0.7 eV under the conduction edge. "], "atoms": [{"line": "O 1s of atom 156", "is": "the most changed O within 4 Å", "neighbours_(and_how_many_O_each_metal_has)": "In at 2.06 Å (5 O), In at 2.06 Å (5 O), In at 2.11 Å (6 O)", "from_the_defect_Å": 2.77, "in_the_perfect_film": "In at 2.07 Å (5 O), In at 2.09 Å (6 O), In at 2.09 Å (6 O)", "moved_from_there_Å": 0.08, "initial-state_shift_in_r²SCAN_eV": 0.0, "of_which_the_change_from_the_perfect_film_eV": 0.28, "shift_with_the_hole_eV": {"r²SCAN": -0.29, "LAK": -0.3, "HSE06": -0.31}}, {"line": "In 3d of atom 22", "is": "a metal with a share of the trapped electrons", "neighbours": "O at 2.17, 2.18, 2.18 and 2.24 Å; nearest metal Ga at 3.09 Å", "from_the_defect_Å": 1.96, "in_the_perfect_film": "O at 2.12, 2.13, 2.13, 2.15 and 2.16 Å; nearest metal In at 3.12 Å", "moved_from_there_Å": 0.22, "s_electrons_gained_in_r²SCAN": 0.1, "initial-state_shift_in_r²SCAN_eV": 0.27, "of_which_the_change_from_the_perfect_film_eV": 0.2, "shift_with_the_hole_eV": {"r²SCAN": -0.34, "LAK": -0.36, "HSE06": -0.38}}, {"line": "Ga 2p of atom 69", "is": "a metal with a share of the trapped electrons", "neighbours": "O at 1.91, 1.92, 2.04 and 2.08 Å; nearest metal Ga at 3.00 Å", "from_the_defect_Å": 1.52, "in_the_perfect_film": "O at 1.88, 1.89, 1.94, 1.98 and 2.07 Å; nearest metal Ga at 2.97 Å", "moved_from_there_Å": 0.48, "s_electrons_gained_in_r²SCAN": 0.08, "initial-state_shift_in_r²SCAN_eV": 0.13, "of_which_the_change_from_the_perfect_film_eV": 0.22, "shift_with_the_hole_eV": {"r²SCAN": -0.56, "LAK": -0.6, "HSE06": -0.59}}], "other_atoms_within_4_Å": {"columns": "the atom (and its neighbours), its distance from the defect in Å, its initial-state shift in r²SCAN, and the change in that from the perfect film, in eV", "rows": ["O 136 (In2Ga2) 2.35 -0.24 0.16", "In 31 (5 O, was 6 O) 2.42 -0.16 0.24", "In 0 (5 O) 2.46 0.41 0.33", "O 147 (In2Ga2) 2.65 -0.07 -0.18", "O 94 (In2Ga) 2.78 -0.39 -0.05", "O 130 (In2Ga2) 2.85 -0.04 -0.12", "O 178 (In2Ga) 3.04 -0.20 -0.15", "O 128 (In2Ga) 3.07 -0.10 0.06", "O 80 (In2Ga) 3.10 -0.01 0.20", "O 135 (Ga3) 3.17 0.07 -0.05", "Ga 57 (5 O) 3.47 -0.45 -0.04", "In 20 (6 O) 3.57 -0.49 -0.26", "O 103 (In2Ga2) 3.58 0.02 0.02", "Ga 48 (4 O) 3.76 -0.35 0.08"]}, "initial-state_shifts_in_r²SCAN_of_the_cell's_107_O": {"mean_change_from_the_perfect_film_of_the_10_within_4_Å_eV": 0.02, "greatest_eV": {"here": 0.93, "at_the_same_sites_in_the_perfect_film": 0.91}, "number_over_+0.8_eV": {"here": 3, "at_the_same_sites_in_the_perfect_film": 3}}, "mean_seconds_for_one_hole_on_16_vCPUs,_with_the_last_two_starting_from_r²SCAN's_orbitals": {"the start in PBEsol": 243, "r²SCAN": 365, "LAK": 445, "HSE06": 2558}, "run_times": ["r²SCAN ground state, with core levels and field gradients, in VASP, 2 runs (179 to 180 atoms): 639 to 702 s each on 16 vCPUs (AMD EPYC).", "single points with a core hole in r²SCAN, then LAK, then HSE06, in VASP, 3 runs (179 atoms): 2,746 to 5,195 s each on 16 vCPUs (AMD EPYC, Intel Xeon).", "LAK ground state, with core levels and field gradients, in VASP (179 atoms): 1,141 s on 16 vCPUs (Intel Xeon).", "HSE06 ground state, with core levels and field gradients, in VASP (179 atoms): 3,002 s on 16 vCPUs (AMD EPYC)."]}